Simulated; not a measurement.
{"material": "amorphous Sn₆₇W₁₉Ga₁₄ oxide", "family": "amorphous oxide semiconductors", "design": {"base": "Sn", "second": "Ga", "second_percent": 14, "third": "W", "third_percent": 19, "fourth": null, "fourth_percent": 0}, "nominal_atomic_percent": {"Ga": 4.49, "O": 67.95, "Sn": 21.47, "W": 6.09}, "method": "One cell of this glass, which learned potentials quenched from the melt and DFT then relaxed. One cell's values scatter about the glass's. Springs kept the hot anions from pairing. So fast a quench leaves more disorder than a real glass has, and the composition may really crystallise or unmix. VASP then calculated the cells in r²SCAN+rVV10 at one k-point, without spin. A cell counts as relaxed if no force is over 0.15 eV/Å. A learned potential proposes how the ions follow a strain or a field, and directions in which it slides are pinned. That can leave one cell's modulus a fifth too high. The moduli are Voigt's averages, an upper bound. Neighbours are counted within 1.32 times the cation's usual distance to its three nearest anions, and their means are over the cations. The mean bond length averages each kind of bond's median. The formation energy is from the elements' crystals and molecules, whose runs had their own cutoff and k-meshes, with no correction. The electrons' responses are plain r²SCAN's. ε∞ is from our DFT code, by perturbation theory on a 3×3×3 mesh, with the cells as VASP had relaxed them. The ions' part of κ is VASP's, with Born charges from a finite field at one k-point. The spectrum is VASP's, of independent electrons on a 3×3×3 mesh, with the empty bands raised by HSE06's shift. Tauc's line is fitted where α is 30,000 to 200,000 per cm, and no gap is given where it ends well below the cells' lowest transitions. The index is at 633 nm, from our DFT code's ε∞, with that spectrum's dispersion.", "check_against_measurements": {"summary": "Against measurements on dense films and bulk glasses of oxides and oxynitrides, this method's mean error, and its root-mean-square error in a change, were: density 1% low and 5% (45 cases); Young's modulus 18% low and 21% (29 cases); index 1% high and 3% (34 cases); dielectric constant κ 3% low and 37% (76 cases); Tauc gap 13% low and 23% (31 cases, and 1 with no value). Over amorphous materials of all sorts, they were 1% high and 2% for 50 bond lengths, and 1% high and 13% for 53 coordination numbers. No formation energy or thermal conductivity was compared. Those cases had ε∞ from VASP's finite field at one k-point, so the index and κ with our DFT code's ε∞ haven't been compared with measurements.", "properties": {"density": {"bar": "met", "least_change_taken_as_resolved": "12%"}, "Young's modulus": {"bar": "missed, with an error in a change of 21% (23% among films), against a bar of 11% and 64% for predicting no change", "least_change_taken_as_resolved": "26%"}, "refractive index": {"bar": "missed, with an error in a change of 4.1% among films, against a bar of 3.5% and 19% for predicting no change", "least_change_taken_as_resolved": "7%"}, "dielectric constant κ": {"bar": "missed, with an error in a change of 37% (45% among films), against a bar of 15% and 90% for predicting no change", "least_change_taken_as_resolved": "57%"}, "mean bond length": {"bar": "missed, with an error in a change of 2.7% among films, against a bar of 2% and 22% for predicting no change", "least_change_taken_as_resolved": "4%"}, "mean coordination number": {"bar": "missed, with an error in a change of 13% (15% among films), against a bar of 10% and 69% for predicting no change", "least_change_taken_as_resolved": "17%"}}}, "atoms_in_the_cell": {"Ga": 4, "O": 66, "Sn": 21, "W": 6}, "density_g_per_cm3": 6.403, "youngs_modulus_gpa": 94.824, "mean_coordination": 5.29, "mean_bond_length_angstrom": 1.996, "formation_energy_ev_per_atom": -1.866, "static_dielectric_constant": 12.568, "refractive_index": 2.062, "bulk_modulus_gpa": 69.392, "shear_modulus_gpa": 37.266, "electronic_dielectric_constant": 4.068, "hse06_gap_between_levels_at_gamma_ev": 2.952, "failures": [], "structure_from_the_learned_potential": {"cubic_cell_side_angstrom": 10.91, "positions_angstrom": {"Ga": [[10.156, 1.634, 9.041], [2.213, 8.915, 5.822], [2.072, 9.444, 0.749], [7.776, 9.382, 5.451]], "O": [[4.044, 3.57, 0.892], [7.974, 7.939, 4.092], [0.316, 3.885, 5.71], [9.368, 10.211, 5.237], [5.386, 10.613, 2.677], [10.572, 1.591, 5.094], [9.381, 9.643, 9.686], [6.993, 6.1, 8.909], [4.33, 0.441, 5.096], [0.39, 3.079, 8.967], [6.72, 4.725, 0.52], [7.755, 1.159, 3.989], [0.414, 8.542, 7.712], [9.166, 1.33, 7.465], [1.901, 7.276, 4.966], [2.544, 2.056, 6.605], [5.046, 0.95, 7.869], [3.724, 1.966, 2.837], [8.36, 2.762, 1.755], [8.777, 3.825, 4.29], [3.227, 9.29, 4.218], [7.368, 2.976, 6.297], [10.043, 6.412, 4.77], [3.149, 0.987, 9.831], [6.033, 8.673, 5.391], [2.944, 10.506, 1.822], [1.616, 1.765, 0.92], [6.651, 5.691, 3.181], [3.594, 5.686, 2.359], [8.513, 8.978, 7.237], [4.084, 6.698, 10.552], [9.504, 6.893, 9.436], [2.944, 3.864, 8.755], [9.182, 1.451, 10.532], [0.871, 10.108, 5.676], [7.06, 0.068, 9.216], [7.052, 8.036, 10.714], [6.1, 1.744, 0.309], [7.87, 10.05, 1.55], [7.079, 3.009, 8.864], [1.804, 0.716, 3.866], [0.405, 6.286, 2.429], [0.543, 0.469, 8.428], [3.626, 6.666, 7.845], [6.853, 10.878, 6.229], [10.289, 0.588, 2.226], [10.564, 8.801, 3.131], [1.005, 5.73, 7.681], [5.654, 8.82, 8.193], [1.571, 4.406, 0.756], [8.787, 6.785, 1.65], [1.704, 3.507, 3.337], [5.907, 3.246, 3.209], [2.261, 8.848, 9.915], [5.383, 7.86, 2.582], [5.156, 4.42, 7.178], [4.866, 9.701, 10.712], [7.09, 5.968, 5.93], [4.639, 6.625, 4.794], [9.247, 4.47, 7.492], [2.357, 7.865, 1.719], [0.91, 6.434, 10.222], [0.244, 9.363, 0.465], [9.107, 4.439, 10.382], [3.336, 9.287, 7.228], [2.714, 4.783, 5.819]], "Sn": [[5.321, 4.718, 1.94], [10.582, 5.076, 9.051], [0.796, 5.805, 5.726], [9.438, 3.0, 6.026], [4.023, 8.186, 9.202], [7.663, 2.915, 10.796], [7.537, 8.999, 8.977], [1.531, 2.394, 4.972], [2.424, 6.184, 0.61], [10.307, 10.132, 7.075], [3.478, 7.493, 3.38], [0.154, 8.255, 9.637], [7.992, 6.194, 10.696], [10.824, 10.747, 3.935], [6.132, 9.215, 1.361], [7.051, 1.396, 7.584], [5.109, 0.668, 9.921], [9.505, 10.601, 0.677], [5.013, 10.132, 6.554], [2.112, 1.942, 8.498], [7.178, 4.691, 7.572]], "W": [[7.642, 2.749, 3.377], [9.942, 7.127, 3.047], [3.789, 0.239, 3.346], [3.488, 4.95, 7.428], [2.419, 3.063, 1.68], [6.445, 6.872, 4.541]]}}, "structure_relaxed_by_dft": {"cubic_cell_side_angstrom": 10.854, "positions_angstrom": {"Ga": [[10.098, 1.611, 9.005], [2.162, 8.874, 5.857], [2.055, 9.391, 0.729], [7.737, 9.317, 5.395]], "O": [[3.974, 3.582, 0.807], [7.942, 7.892, 4.012], [0.306, 3.891, 5.681], [9.313, 10.175, 5.186], [5.358, 10.543, 2.66], [10.523, 1.61, 5.063], [9.362, 9.623, 9.565], [6.964, 6.115, 8.852], [4.322, 0.512, 5.068], [0.393, 3.051, 8.926], [6.659, 4.712, 0.484], [7.741, 1.181, 3.981], [0.435, 8.469, 7.59], [9.122, 1.303, 7.421], [1.898, 7.246, 4.96], [2.518, 2.018, 6.597], [5.0, 0.952, 7.837], [3.698, 1.967, 2.732], [8.309, 2.83, 1.774], [8.736, 3.876, 4.294], [3.239, 9.26, 4.252], [7.321, 2.965, 6.247], [9.968, 6.448, 4.818], [3.14, 0.947, 9.83], [5.984, 8.623, 5.321], [2.897, 10.452, 1.827], [1.534, 1.724, 0.872], [6.635, 5.622, 3.119], [3.555, 5.629, 2.382], [8.478, 8.888, 7.164], [4.076, 6.656, 10.517], [9.465, 6.873, 9.367], [2.946, 3.822, 8.725], [9.127, 1.448, 10.504], [0.871, 10.114, 5.657], [7.03, 0.052, 9.17], [7.027, 8.0, 10.669], [6.067, 1.746, 0.332], [7.845, 9.98, 1.557], [7.068, 3.005, 8.815], [1.816, 0.742, 3.862], [0.431, 6.22, 2.501], [0.55, 0.434, 8.414], [3.593, 6.636, 7.807], [6.823, 10.812, 6.198], [10.234, 0.598, 2.202], [10.551, 8.765, 3.121], [1.045, 5.681, 7.672], [5.638, 8.759, 8.131], [1.5, 4.365, 0.704], [8.784, 6.761, 1.621], [1.654, 3.479, 3.287], [5.825, 3.219, 3.236], [2.25, 8.81, 9.83], [5.353, 7.786, 2.606], [5.141, 4.4, 7.136], [4.836, 9.624, 10.671], [7.085, 5.935, 5.864], [4.62, 6.548, 4.783], [9.216, 4.455, 7.47], [2.356, 7.82, 1.716], [0.916, 6.408, 10.179], [0.227, 9.273, 0.456], [9.076, 4.423, 10.345], [3.317, 9.265, 7.23], [2.688, 4.722, 5.772]], "Sn": [[5.265, 4.646, 1.911], [10.562, 5.036, 9.042], [0.773, 5.803, 5.732], [9.387, 2.994, 6.001], [4.022, 8.136, 9.157], [7.628, 2.912, 10.752], [7.512, 8.922, 8.906], [1.541, 2.424, 4.964], [2.42, 6.122, 0.628], [10.236, 10.089, 7.033], [3.433, 7.452, 3.402], [0.183, 8.212, 9.534], [7.963, 6.168, 10.647], [10.775, 10.727, 3.913], [6.109, 9.137, 1.376], [6.997, 1.393, 7.54], [5.098, 0.649, 9.888], [9.466, 10.531, 0.66], [4.975, 10.077, 6.481], [2.116, 1.903, 8.492], [7.152, 4.695, 7.526]], "W": [[7.589, 2.785, 3.4], [9.9, 7.099, 3.059], [3.759, 0.254, 3.327], [3.461, 4.914, 7.386], [2.358, 3.016, 1.632], [6.408, 6.823, 4.469]]}}, "run_times": ["r²SCAN response to a field in our DFT code, 4 runs (97 to 102 atoms): 28 to 31 s each on one H100."]}